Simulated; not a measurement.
{"formula": "PbCl2", "space_group": "Pnma", "property": "relaxed structure and ground state", "method": {"name": "r²SCAN+D3", "program": "dft", "in_general": "The crystal is relaxed with density functional theory in a plane-wave PAW code, using r²SCAN+D3, with spin. That is r²SCAN, a meta-GGA functional, with the D3(BJ) correction for dispersion forces. DFT starts from a learned potential's guess (PET-MAD or PET-OMat) where that lies near the starting structure, and from the starting structure too where the guess goes far. A few collinear magnetic orders are tried wherever a moment survives, and the relaxation keeps the starting symmetry unless such an order lowers it. All this is at 0 K, for perfectly ordered crystals, without zero-point energy, spin–orbit coupling or a Hubbard U. D3 adds an attraction between pairs of atoms, whose strength goes by their elements and their numbers of neighbours. It is used with Becke–Johnson damping and without its three-body term. D4 has one, but its pair terms differ too, since they depend on charges and have other fitted numbers. In the binding between layers, chains or molecules, that difference outweighed the triples in about half of 38 crystals that we compared. For some elements the pairs' strength can change abruptly with the number of neighbours, which put steps of up to 75 meV per atom in the energies of their measured crystals as we scaled the cells. Such steps turned up with Cr, Mn, Fe, Co, Ni, Ge, Mo, Tc, Ru, Pd, In, Sn, W, Re, Tl and Pb, though seldom with some of them.", "caveats": ["Spin–orbit coupling, which is left out, may narrow this gap. In our tests on 186 insulators with lead, pooled over methods from PBE and r²SCAN to hybrids and G₀W₀, it took 0.3 eV off the gap in the median, and up to 1.4."]}, "notes": ["The dispersion term of r²SCAN+D3 can change abruptly with an atom's number of neighbours. As we scaled measured crystals' cells, this put steps of up to 6 meV per atom in the energies of some with Pb. We didn't check this crystal or its elements' references for such a step. One could make its cell and energy wrong."], "structure": {"cell": {"a": 7.594, "b": 4.527, "c": 9.08}, "sites": [["Pb", "4c", 0.2377, 0.25, 0.0944], ["Cl", "4c", 0.0193, 0.25, 0.8396], ["Cl", "4c", 0.142, 0.25, 0.4237]], "relaxed_in": "r²SCAN+D3", "starting_structure": "a measured one from the Crystallography Open Database", "before_relaxation": {"space_group": "Pnma", "cell": {"a": 7.608, "b": 4.525, "c": 9.03}, "sites": [["Pb", "4c", 0.2383, 0.25, 0.0956], ["Cl", "4c", 0.0232, 0.25, 0.837], ["Cl", "4c", 0.139, 0.25, 0.4258]]}}, "values": {"volume_Å3_per_atom": 26.01, "density_g_per_cm3": 5.92, "formation_energy_eV_per_atom": -1.455, "band_gap_eV": 4.3, "least_direct_gap_eV": 4.44, "magnetic_order": "none"}, "measured": ["Measured at an unlisted temperature: a = 7.608 Å, b = 4.525 Å and c = 9.030 Å (Wyckoff, Crystal Structures, volume 1, 1963; COD 9009195). The relaxed volume is 0.4% larger. In the measured cell, the relaxed fractional coordinates put every atom within 0.04 Å of its measured place."], "notes_on_the_results": {"notes": ["Relaxed PbCl₂: space group Pnma, 12 atoms in the primitive cell, 26.01 Å³ per atom, 5.92 g/cm³", "Neighbours: Pb has 7 Cl at 2.85 to 3.08 Å [2 more Cl at 3.67 Å]. Cl1 has 3 Pb (1 at 2.85 and 2 at 3.05 Å). Cl2 has 4 Pb (2 at 2.89, 1 at 3.07 and 1 at 3.08 Å).", "Formation energy: −1.455 eV per atom, from fcc Pb (space group Fm-3m) and Cl₂ molecules.", "Magnetism: no moments survive from a start with parallel spins.", "Band gap (r²SCAN+D3): 4.30 eV, indirect, from a point near k = (0, 0.48, 0) to a point near k = (0.34, 0, 0.44). The least direct gap is 4.44 eV, at a point near k = (0.33, 0.31, 0). Spin–orbit coupling, which is left out, may narrow this gap. In our tests on 186 insulators with lead, pooled over methods from PBE and r²SCAN to hybrids and G₀W₀, it took 0.3 eV off the gap in the median, and up to 1.4. Here k is in the reciprocal axes of the conventional cell."]}, "run_times": {"this_calculation": ["r²SCAN+D3 single point (12 atoms, 45 k-points, spin-polarised): 21 s on 4 vCPUs (AMD EPYC).", "r²SCAN+D3 relaxation (12 atoms, 45 k-points, 7 steps): 32 s on 4 vCPUs (AMD EPYC).", "r²SCAN+D3 relaxation (12 atoms, 120 k-points, 2 steps): 12 s on 16 vCPUs (Intel Xeon).", "r²SCAN+D3 single point with band energies, 3 runs (12 atoms, 45 k-points): from 6 s (bands at 69 k-points) to 12 s (bands at 78 k-points) on 16 vCPUs, summing to 24 s.", "r²SCAN+D3 single point with band energies (12 atoms, 45 k-points, bands at 20 k-points): 8 s on 4 vCPUs (AMD EPYC).", "s-dftd3, D3 dispersion energies at several volumes (12 atoms): 1 s on 4 vCPUs (AMD EPYC).", "Together these used 14 vCPU-minutes."]}}